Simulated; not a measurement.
{"step": "Rh(CH2CHCH2)3* + H* → Rh(CH2CHCH2)2* + CH3CHCH2*", "covered_by": "H*, 8 in the cell, or 5.1 a nm²", "face": "Rh(111)", "about": "Part of a network of reactions for the thermal atomic layer deposition of Rh on itself. The slab was cut from the crystal at rev-vdW-DF2's lattice (a = 3.811 Å), and is 6.6 Å thick, with its lowest 50% of atoms held. In rev-vdW-DF2's tests of this slab with Cl, CO and an adatom, a finer k-mesh than the energies' moved an energy of adsorption by up to 0.01 eV (0.6%), a wider cell (where the site was the same) by 0.04 eV (2.1%), and more held layers by 0.06 eV (3.0%), where the percentages are of those energies' mean size. The clean slab has no moment in rev-vdW-DF2, but r²SCAN+rVV10 has a magnetic state that is 3 meV an atom lower, which isn't used.", "method": "Plane-wave PAW DFT in our DFT code. rev-vdW-DF2 made the structures and vibrations, from starts that learned potentials proposed, and r²SCAN+rVV10, optB88-vdW and RPBE are single points on those structures. optB88-vdW is close kin to rev-vdW-DF2, so their agreement shows little. RPBE has no dispersion, so it binds large fragments too weakly, to the slab and to each other. A star marks what is adsorbed. Energies are electronic, with no zero-point energy unless they say so. PET-MAD ran with D3 dispersion. The slab is Rh100, with its lowest 50 atoms held, in a cell of 1.57 nm² by 27.5 Å, with a dipole correction. Its k-mesh is 2×2 shifted for structures and 3×3 for energies, which are extrapolated from a Gaussian smearing of 0.2 eV. Each energy had a search for lower electronic states. rev-vdW-DF2's also tested for a magnet, and the other methods have spin only where it found one. In a bond or a structure the slab's atoms are marked (s) and the layer's (l), and z is from the slab's highest atom under the layer alone. Atoms count as bonded within 1.22 times the sum of their covalent radii plus 0.1 Å, and hollows of different stacking aren't told apart. Wavenumbers are with the slab held still, so by the reduced mass the stretch of a bond to one of its atoms is too low, by up to about half where that atom is much the lighter. The layer is held still too, so the stretch of a heavy atom's bond to one of its light atoms can be several times too low. The layer's copies are spectators, and whatever the equation names is added to them. Every structure has that same count, which stay whole on the slab but are arranged anew, and its energy is taken against the layer alone, as its own search arranged it, which needn't be the lowest way. What is added can squeeze the spectators into the rest of a small cell, which can cost more than on a wide face at this coverage. Only a metal atom that is added, bare or in a complex, may bond to spectators, and not if one of its ligands is their like. Any other bond to one counts as another species, and so as another step. Whether such a layer would form, or last at a process's temperature, isn't tested here. Each reactant and product is at its lowest found, in a cell of its own with the whole layer. But Rh(CH2CHCH2)3* was sought by landing the free molecule, so a lower form may lie behind a barrier. A path may pass through such a form, and the values still count from the given one.", "the_layer_alone_in_rev-vdW-DF2": {"copies_by_their_bonds": {"H to 3 Rh": 8}}, "search": "The learned potential PET-MAD began 64 scans, and refined the lowest. Another search began from a low pose of Rh(CH2CHCH2)3* that DFT had relaxed. DFT tried only the lowest few paths, and a lower one may exist. Moves between sites, of the spectators too, are taken to be faster than the step.", "known_errors": ["Against 15 barriers of small molecules on Ru, Rh, Ir and NiAl, derived from measurements (three are those of functionals that match molecular beams, one of them RPBE), the mean absolute error was 0.41 eV (46% of the mean size) in rev-vdW-DF2, 0.50 (55%) in r²SCAN+rVV10, 0.35 (39%) in optB88-vdW and 0.16 (18%) in RPBE. On average rev-vdW-DF2 put the 7 from the gas 0.56 eV (77%) too low, the 5 splittings on the surface 0.29 eV (31%) too low and the 3 recombinations 0.28 eV (22%) too high. In rev-vdW-DF2, 29 differences between them of over 0.2 eV (0.87 on average) were 58% off, and 86% had the right sign. So rev-vdW-DF2 missed our pass mark (0.2 eV and 25%, with differences under 50% off and 85% right in sign). RPBE met it. Trends between faces are barely tested. No measured case had a halogen, a precursor or a large ligand, or was on Mo or a silicide.", "In all 26 whole reactions that were checked against tabulated enthalpies (of metal halides, carbonyls and RuO₄), all four methods put the way from the gaseous precursor to the film too far uphill, by a mean 1.6 to 1.9 eV a molecule (47% to 57% of the mean size). Their spread doesn't show this error, and how it's shared among the steps is unknown.", "That check is of clean faces. Among spectators only two values were checked, water's binding among O on Ru and CO's barrier to burning among O on Rh (with 0.44 of a layer, against the measured 0.5), and the mean absolute error was 0.18 eV (20% of the mean size) in rev-vdW-DF2, 0.33 (37%) in r²SCAN+rVV10, 0.18 (21%) in optB88-vdW and 0.27 (30%) in RPBE. These are too few for a pass.", "A lower arrangement may exist. A fragment that is no step's reactant has seldom had such a start.", "Of 161 random states and tops on covered faces, a search twice as long from another seed found one lower by over 0.1 eV for 29 (18%), by 1.12 eV at most, and only a higher one for 25. It found one for 1 of the 2 that had none.", "In 14 random cases with no spin in the narrower cells, VASP's r²SCAN+rVV10 gave the saddles' heights over their two ends within 0.008 eV of this program's on average (1.0% of their mean size), and 0.04 eV at worst."], "outcome": "On the lowest proposed path DFT couldn't converge this step's saddle, so the barrier is only an estimate, which may be too high or too low. The top is no stationary point: DFT relaxed it with its reacting coordinates held where PET-MAD's path was highest, and with springs on any other bond within the adsorbate that was about to part. ", "in_rev-vdW-DF2": {"apart": {"Rh(CH2CHCH2)3*": "Rh to 3 Rh; C to 1 Rh (×3); C to 2 Rh; H to 1 Rh", "H*": "H to 3 Rh"}, "at_the_top": {"bonds_to_the_slab_Å": {"Rh1–Rh(s)": [2.88, 2.88, 3.04], "C18–Rh(s)": [2.08], "C21–Rh(s)": [2.14, 2.38], "H22–Rh(s)": [1.78], "H26–Rh(s)": [1.8, 1.83, 1.9]}, "own_bonds_Å": {"Rh1–C2": 2.22, "Rh1–C5": 2.22, "C2–C5": 1.41, "Rh1–C7": 2.36, "C5–C7": 1.4, "Rh1–C10": 2.23, "Rh1–C13": 2.21, "C10–C13": 1.41, "Rh1–C15": 2.26, "C13–C15": 1.41, "C18–C21": 1.48, "C21–H22": 1.19, "Rh1–C23": 2.26, "C21–C23": 1.47}, "bader_charge_e": -0.09, "bader_charges_e": {"Rh1": 0.39, "C2": -0.08, "C5": -0.04, "C7": -0.11, "C10": -0.08, "C13": -0.07, "C15": -0.11, "C18": -0.1, "C21": -0.14, "C23": -0.09}, "work_function_eV": {"the_layer_alone": 5.48, "with_it": 4.36}, "wavenumbers_cm-1": "38 59 84 92 105 125 140 171 183 195 202 235 257 265 315 327 335 354 366 389 413 475 491 547 629 690 695 704 723 758 777 860 871 879 886 890 891 915 919 939 945 956 961 995 1007 1016 1043 1106 1169 1187 1208 1216 1224 1227 1373 1378 1383 1396 1433 1451 1458 1489 1506 2016 2912 2932 2958 2960 2963 3035 3037 3039 3051 3094 3098 3112 3124 3129", "to_the_nearest_spectators_Å": ["H14–H(l) 2.16", "C7–H(l) 2.63", "H26–H(l) 2.65"]}}, "notes": ["Some of the clean face's values are from a cell of another width.", "The clean face's top is no saddle."], "doubts": ["Some of these results are doubtful; see the notes after them."], "notes_on_the_results": {"doubts": ["On PET-MAD 8 of 64 starts of Rh(CH2CHCH2)3* on the clean face broke up, so it may split as it lands. Its state is only the lowest that stayed whole."]}, "run_times": ["a search for a fragment's layers with the learned potential PET-MAD (137 atoms): 1,607 s on 16 vCPUs (AMD EPYC).", "anneals by molecular dynamics, and relaxations with a learned potential, and not DFT (108 atoms): 67 s on one shared H100.", "relaxations with a learned potential, and not DFT (108 atoms): 1 s on one shared H100.", "rev-vdW-DF2 relaxation of a slab in our DFT code, 4 runs (108 atoms): 54 to 100 s each on 16 vCPUs (AMD EPYC, Intel Xeon).", "rev-vdW-DF2 single point on a slab in our DFT code, with a search for lower electronic states, 4 runs (108 to 134 atoms): 49 to 1,238 s each on 16 vCPUs (AMD EPYC, Intel Xeon).", "a search for a fragment's poses with the learned potential PET-MAD (125 atoms): 641 s on 16 vCPUs (AMD EPYC).", "a search for a step's saddles with the learned potential PET-MAD, 3 runs (126 to 134 atoms): 5,773 to 6,581 s each on 16 vCPUs (AMD EPYC).", "a search for a fragment's poses among spectators with the learned potential PET-MAD (133 atoms): 327 s on 16 vCPUs (AMD EPYC).", "rev-vdW-DF2 search for a saddle and its ends in our DFT code, with the learned potential PET-MAD choosing the steps, 2 runs (134 atoms): 11,098 to 11,677 s each on 16 vCPUs (AMD EPYC).", "r²SCAN+rVV10 single point on a slab in our DFT code, with a search for lower electronic states, 2 runs (108 to 134 atoms): 271 to 923 s each on 16 vCPUs (AMD EPYC, Intel Xeon).", "optB88-vdW single point on a slab in our DFT code, with a search for lower electronic states, 2 runs (108 to 134 atoms): 90 to 237 s each on 16 vCPUs (AMD EPYC, Intel Xeon).", "RPBE single point on a slab in our DFT code, with a search for lower electronic states, 2 runs (108 to 134 atoms): 100 to 151 s each on 16 vCPUs (AMD EPYC, Intel Xeon).", "rev-vdW-DF2 force constants of an adsorbate by finite differences in our DFT code, 5 runs (134 atoms): 1,118 to 4,045 s each on 16 vCPUs (AMD EPYC, Intel Xeon)."]}